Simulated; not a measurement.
{"formula": "TeO3", "space_group": "R-3c", "property": "surface energy and band edges", "of": {"face": "(0 0 0 1)", "terminations": ["half a plane of O, with Te at 1.09 Å beneath it as cut", "half a plane of O, with Te at 1.09 Å beneath it as cut"]}, "method": {"name": "r²SCAN on a slab, with HSE06 for the band edges that are marked so", "program": "dft", "known_error": "In our tests on ten faces, ionisation energies were on average 0.4 eV off in HSE06 and 0.8 in r²SCAN, and up to 1.1 and 1.7 too low (MgO), and seven faces' affinities 0.3 and 0.4 eV off on average, and up to 0.9 and 1.2; the surface energy is untested."}, "notes": ["The band edges are the crystal's own, and leave out the face's states in the gap, which either side may hold.", "The cut leaves half of one plane on each side, and a face that ends in a whole plane can have very different values.", "The cut breaks 14.2 Te–O (1.92 Å) bonds per nm², for the two new faces together.", "The slab's two sides end in the same planes, but their atoms may lie differently, so its energy and stress are their means, and any pair of numbers has one for each.", "The slab is bare and stoichiometric. A learned potential (PET-OMat) chose its cut and starting positions, from which r²SCAN relaxed it, with its middle held. A reconstruction may have been missed.", "The values leave out spin–orbit coupling.", "The remaining notes are on the crystal's structure and ground state.", "The gap in r²SCAN is typically 20 to 30% too narrow, by our tests."], "caution": "Some of these results are doubtful; see the notes after them.", "values": {"mean_surface_energy_J_per_m2": 1.75, "ionisation_energy_eV": [9.06, 10.44], "electron_affinity_eV": [7.1, 8.49], "ionisation_energy_hse06_eV": [10.07, 11.48], "electron_affinity_hse06_eV": [7.14, 8.55], "filled_surface_states_above_valence_top_eV": 1.7, "mean_tensile_surface_stress_averaged_over_directions_N_per_m": 0.2, "outer_atoms_move_out_from_slab_middle_A": [{"O": {"least": 0.05, "greatest": 0.33}}, {"O": {"least": 0.0, "greatest": 0.47}}]}, "structure": {"cell": {"a": 4.945, "c": 13.079}, "sites": [["Te", "6b", 0, 0, 0], ["O", "18e", 0.3644, 0, 0.25]], "relaxed_in": "r²SCAN", "starting_structure": "a measured one from the Crystallography Open Database", "slab": {"atoms": 80, "thickness_A": 21.8, "surface_cell": {"a": 4.94, "b": 8.56, "gamma": 90.0}}}, "ground_state": {"method": "r²SCAN", "program": "dft", "energy_above_hull_meV_per_atom": 0, "magnetic_order": "none"}, "notes_on_the_results": {"notes": ["Relaxing forms new O–O bonds of 1.39 Å.", "It moves O atoms by up to 2.9 Å, so the values are of a face that has rearranged, and may no longer end as it was cut.", "The slab has a gap of at most 0.4 eV, because its faces have states of their own or charge passes between them. Moments or a larger reconstruction could widen the gap and lower the energy."]}, "run_times": {"this_property": ["The learned potential PET-OMat, first guess at the structure, which DFT may not use (8 atoms): 8 s on 4 vCPUs (Intel Xeon).", "The learned potential PET-OMat, screening and relaxations of candidate slabs, 3 runs (at most 128 atoms): from 1.9 min (1 face) to 16 min (13 faces) on 16 vCPUs (AMD EPYC), summing to 21 min.", "r²SCAN relaxation in a fixed cell, 6 runs (cell with vacuum): from 23 s (24 atoms, 16 k-points, 5 steps) to 12 min (80 atoms, 15 k-points, 11 steps) on 16 vCPUs, summing to 25 min.", "r²SCAN single point, 14 runs: from 15 s (48 atoms, 8 k-points, cell with vacuum) to 10 min (80 atoms, 77 k-points, cell with vacuum) on 16 vCPUs, summing to 28 min.", "r²SCAN single point, 6 runs: from 7 s (8 atoms, 140 k-points) to 23 s (16 atoms, 192 k-points) on 4 vCPUs, summing to 88 s.", "r²SCAN single point with band energies, 3 runs (cell with vacuum): from 44 s (40 atoms, 36 k-points, bands at 38 k-points) to 11 min (80 atoms, 24 k-points, bands at 29 k-points) on 16 vCPUs, summing to 13 min.", "r²SCAN single point with band energies, 2 runs (8 atoms, bands at 1 k-point): 6 s (108 k-points) and 11 s (100 k-points) on 4 vCPUs (Intel Xeon).", "HSE06 single point with band energies (8 atoms, 100 k-points, bands at 2 k-points): 10 s on 16 vCPUs (AMD EPYC).", "HSE06 single point, 3 runs (cell with vacuum): from 4.3 min (24 atoms, 16 k-points) to 9.0 min (48 atoms, 8 k-points) on 16 vCPUs, summing to 18 min.", "Together these used 28 vCPU-hours.", "These runs were for 4 cuts of its faces together."]}}